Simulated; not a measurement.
{"formula": "Ca3AlAs3", "space_group": "Pnma", "property": "Bader charges", "method": {"name": "r²SCAN, with Bader's analysis of the density", "program": "our DFT code", "known_error": "In our tests on over 100 crystals, our DFT code's and VASP's mean charges of an element differed by 0.01 e in the median, and by about 0.3 e at most, in perchlorates, where our DFT code's match a calculation with all the electrons."}, "notes": ["Sites are numbered by element in the order of the structure's list, and are given only where an element's atoms differ by 0.05 e or more.", "A Bader charge is not an oxidation state: in a salt it's usually smaller, and in an alloy it also counts how the atoms share the space.", "Our own script averages the atoms' charges, and gives any maximum of the density on a bond between two like atoms of a non-metal or metalloid to those atoms."], "caution": "The crystal's structure or ground state is in some doubt; see the notes after the results.", "values": {"mean_charges_e": {"Ca": 1.43, "Al": 1.92, "As": -2.07}, "charges_of_unlike_sites_e": {"As1": -2.11, "As2": -2.05, "As3": -2.04}, "mean_basin_volumes_Å3": {"Ca": 14.5, "Al": 8.1, "As": 40.1}}, "structure": {"cell": {"a": 12.234, "b": 4.194, "c": 13.418}, "sites": [["Ca", "4c", 0.0678, 0.25, 0.1061], ["Ca", "4c", 0.2725, 0.25, 0.2876], ["Ca", "4c", 0.3526, 0.25, 1.0001], ["Al", "4c", 0.0597, 0.25, 0.7026], ["As", "4c", 0.0416, 0.25, 0.351], ["As", "4c", 0.1022, 0.25, 0.8847], ["As", "4c", 0.2452, 0.25, 0.6251]], "relaxed_in": "r²SCAN", "starting_structure": "a calculated one from the Materials Project"}, "ground_state": {"method": "r²SCAN", "program": "our DFT code", "energy_above_hull_meV_per_atom": 0, "magnetic_order": "none"}, "notes_on_the_results": {"notes": ["The remaining notes are on the crystal's structure and ground state.", "Learned potentials relaxed some other structures of this formula and put them higher, and DFT didn't calculate them, so one may still be lower.", "At its size, the gap in r²SCAN is typically 20 to 40% too narrow, by our tests, and can be under half the real one."]}, "run_times": {"this_property": ["Our DFT code, r²SCAN single point with Bader charges (28 atoms, 81 k-points): 22 s on 16 vCPUs (AMD EPYC)."]}}